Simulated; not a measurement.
{"formula": "Cu2NiS3", "space_group": "Imm2", "property": "Bader charges", "method": {"name": "r²SCAN, with Bader's analysis of the density", "program": "our DFT code", "known_error": "In our tests on over 100 crystals, our DFT code's and VASP's mean charges of an element differed by 0.01 e in the median, and by about 0.3 e at most, in perchlorates, where our DFT code's match a calculation with all the electrons."}, "notes": ["A Bader charge is not an oxidation state: in a salt it's usually smaller, and in an alloy it also counts how the atoms share the space.", "Our own script averages the atoms' charges, and gives any maximum of the density on a bond between two like atoms of a non-metal or metalloid to those atoms.", "Electrons between the atoms, as in an electride, count as an atom's unless the density has a maximum there.", "The remaining notes are on the crystal's structure and ground state.", "Without a U, r²SCAN can turn an insulating sulfide or selenide with moments into a metal, as r²SCAN did GaV₄S₈ in our tests, though most such metals had no gap in HSE06 either.", "r²SCAN can give a metal moments that are too large, or that the real one lacks, and can choose the wrong order."], "caution": "The crystal's structure or ground state is in some doubt; see the notes after the results.", "values": {"mean_charges_e": {"Cu": 0.64, "Ni": 0.7, "S": -0.66}, "mean_basin_volumes_Å3": {"Cu": 12.6, "Ni": 11.9, "S": 21.5}}, "structure": {"cell": {"a": 3.628, "b": 10.806, "c": 5.186}, "sites": [["Cu", "4d", 0, 0.3322, 0], ["Ni", "2a", 0, 0, 0.0056], ["S", "2b", 0, 0.5, 0.7393], ["S", "4d", 0, 0.1614, 0.7553]], "relaxed_in": "r²SCAN", "starting_structure": "a calculated one from the Alexandria database"}, "ground_state": {"method": "r²SCAN", "program": "our DFT code", "energy_above_hull_meV_per_atom": 22, "magnetic_order": "antiferromagnetic"}, "notes_on_the_results": {"notes": ["The remaining notes are on the crystal's structure and ground state.", "In its magnetic order, a distortion strains the crystal by up to 0.3%, which is averaged out in the structure that is given."]}, "run_times": {"this_property": ["Our DFT code, r²SCAN single point with Bader charges (12 atoms, 480 k-points, spin-polarised): 67 s on 16 vCPUs (Intel Xeon)."]}}